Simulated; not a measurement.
{"material": "amorphous Si₇₃B₂₇ oxide", "nominal_atomic_percent": {"B": 9.42, "O": 65.1, "Si": 25.48}, "how_its_cells_were_made": "The learned potential PET-MAD-S 1.6 cooled 6 melts of about 102 atoms (starting temperature 4200 to 4500 K) at 120 K/ps, with its pressure corrected to DFT's, to 45% of their starting temperature, and then to 300 K in a few ps. VASP, in r²SCAN+rVV10 without spin, then relaxed each glass's atoms and volume at 0 K. Springs kept the hot anions from pairing. So fast a quench leaves more disorder than a real glass has, and the composition may really crystallise or unmix.", "caution": "Some of these results are doubtful; see the notes after them.", "cells": 6, "density": {"method": "The volume that VASP's r²SCAN+rVV10 gave after the learned potential's quench.", "known_error": "It was 4% from the measured density (root mean square) in 45 oxide glasses and dense films.", "caution": "Some of these results are doubtful; see the notes after them.", "g_per_cm3": 2.09, "notes_on_the_results": {"caution": ["In cell 5, 12% of the volume lies over 2.2 Å from any atom, where silica's cells have under 10%. Such holes can put the density, the conductivity and the dielectric constants far under a dense film's."]}}, "thermal_conductivity": {"method": "Calculated by the harmonic theory of Allen and Feldman, in r²SCAN+rVV10 without spin, by our plane-wave PAW DFT code. That relaxed each cell's atoms again at its volume, to 0.003 eV/Å, and found its force constants by perturbation theory, at 500 eV and Γ. They were interpolated to 4×4×4 wavevectors, with the long-ranged forces of the Born charges. A mode's diffusivity sums its couplings to the others by the heat flux, and we gave that sum's delta function a Gaussian's standard deviation of 1.6 meV, which is four spacings of the lower half of the modes. The modes have Bose–Einstein statistics, and the structure is frozen at every temperature. Anharmonicity, the long free paths of sound waves, any electrons' heat and a film's interfaces are left out.", "known_error": "It usually reads low, and it failed its check on films. For about 55 bulk oxide glasses at room temperature, it gave a median 0.8 of the measured value, and 0.65 to 1.1 for eight in ten. About a quarter of those were measured as diffusivities, which we multiplied by our own heat capacities. For 19 oxide and nitride films the median was 0.8 too, but that range was 0.5 to 1.6, and it predicted the changes between one laboratory's films no better than assuming none. In–Zn and In–Ga–Zn oxides read 0.45 to 0.75, and no oxide of Hf or Zr could be checked. Other temperatures are nearly unchecked, and the cold values can be much lower still, as Si₃N₄'s was at 100 K.", "numerical_tests": "In tests on three to fourteen oxide cells each, other k-points, a higher cutoff or HSE06 moved the value at 300 K by under 2%. Twice the atoms moved Al₂O₃'s by 2%, and SiO₂'s by −1 ± 8%. VASP's force constants, with our own sum, agreed within 3% in two cells.", "at_300_k_w_per_m_k": 0.783, "its_standard_error_over_the_cells": 0.02, "by_cell_at_300_k_w_per_m_k": {"1": 0.761, "2": 0.797, "3": 0.854, "4": 0.703, "5": 0.797, "6": 0.789}, "thermal_diffusivity_at_300_k_mm2_per_s": 0.493, "by_temperature_w_per_m_k": {"100 K": 0.393, "150 K": 0.541, "200 K": 0.646, "250 K": 0.724, "300 K": 0.783, "400 K": 0.868, "500 K": 0.923, "600 K": 0.96}}, "minimum_thermal_conductivity": {"method": "Cahill and Pohl's formula, for comparison, with the speeds of sound from Voigt's averages of VASP's r²SCAN+rVV10 elastic constants. For those a learned potential proposed how the ions follow a strain.", "known_error": "For about 75 oxides and nitrides, the value at 300 K was a median 1.0 times the measured one, and 0.7 to 1.6 for eight in ten. Such cells' Young's moduli average about a fifth under the measured ones, so the speeds are probably a tenth low.", "longitudinal_and_transverse_speeds_km_per_s": [5.17, 3.03], "at_300_k_w_per_m_k": 0.93, "at_high_temperature_w_per_m_k": 1.0}, "thermodynamics": {"method": "Our harmonic sums over the same r²SCAN+rVV10 modes of our DFT code, at constant volume.", "known_error": "They weren't checked against measurements. They leave out anharmonicity, expansion, the glass transition and the configurational entropy.", "heat_capacity_j_per_g_k": {"100 K": 0.278, "150 K": 0.427, "200 K": 0.555, "250 K": 0.666, "300 K": 0.762, "400 K": 0.912, "500 K": 1.02, "600 K": 1.09}, "vibrational_entropy_at_300_k_j_per_k_and_mole_of_atoms": 13.9, "zero_point_energy_mev_per_atom": 111.0}, "vibrations": {"method": "Our sums over the same harmonic r²SCAN+rVV10 modes and Allen–Feldman diffusivities of our DFT code, with the cells pooled. A participation ratio is 1 where all atoms share a mode's energy equally.", "known_error": "They weren't checked against measurements. In four cells of various glasses, VASP's wavenumbers agreed within about 5 cm⁻¹ (root mean square). So small a cell describes the lowest band poorly, and overstates a localised mode's participation ratio.", "columns": ["per cent of the modes", "their mean diffusivity in mm²/s", "per cent of the conductivity at 300 K", "their mean participation ratio at Γ", "per cent of the infrared intensity at Γ, by the Born charges of every cell"], "by_wavenumber_per_cm": {"0 to 100": [7.0, 0.816, 20.3, 0.43, 0.0], "100 to 200": [10.7, 0.705, 25.8, 0.46, 0.1], "200 to 300": [10.6, 0.576, 19.4, 0.45, 0.5], "300 to 400": [11.4, 0.45, 14.6, 0.46, 2.6], "400 to 500": [10.7, 0.323, 8.6, 0.43, 7.1], "500 to 600": [5.5, 0.25, 2.9, 0.35, 3.0], "600 to 700": [6.5, 0.285, 3.1, 0.27, 2.7], "700 to 800": [5.7, 0.326, 2.5, 0.31, 3.2], "800 to 900": [5.9, 0.164, 1.1, 0.23, 4.6], "900 to 1000": [5.0, 0.079, 0.3, 0.14, 8.6], "1000 to 1100": [6.6, 0.157, 0.6, 0.16, 27.1], "1100 to 1200": [6.6, 0.231, 0.7, 0.19, 16.3], "1200 to 1300": [2.1, 0.135, 0.1, 0.09, 5.3], "1300 to 1400": [3.2, 0.193, 0.1, 0.09, 10.9], "1400 to 1500": [2.2, 0.248, 0.1, 0.08, 7.2], "1500 to 1600": [0.1, 0.076, 0.0, 0.04, 0.3], "2000 to 2100": [0.1, 0.012, 0.0, 0.02, 0.4]}}, "dielectric_response": {"method": "Perturbation theory in r²SCAN+rVV10 by our DFT code, on a shifted 2×2×2 mesh, with the ions' part from the harmonic modes at Γ. One soft mode can dominate that part in a cell, so these are medians over every cell.", "known_error": "These weren't themselves checked against measurements. In 356 oxide cells both constants were a median 2% above those of a method in VASP, whose static constant erred by about 25% against measured oxides. That one was 1.6 to 1.8 times too high for five of nine films with much La or Zr, and only 0.4 to 0.6 of the four highest measured constants, those of Nb₂O₅, SrTa₂O₆, LaLuO₃ and a bismuth borate.", "electronic_dielectric_constant": 2.1, "static_dielectric_constant": 3.55, "mean_born_charges_e": {"B": 2.21, "O": -1.57, "Si": 3.19}}, "notes_on_the_results": {"caution": ["In these cells, as last relaxed in r²SCAN+rVV10 by our DFT code, boron has only two neighbours within 2 Å at 2 of 58 sites. The learned potential's fast quench often leaves such atoms, which a real glass needn't have. In r²SCAN+rVV10, cells with them typically have a harmonic mode at 1,800 to 2,100 cm⁻¹, which cells without them lack."]}, "run_times": ["r²SCAN+rVV10 relaxation, perturbation theory with a field and Allen–Feldman sums in our DFT code, 6 runs (98 to 103 atoms): 415 to 812 s each on 16 vCPUs (AMD EPYC)."]}